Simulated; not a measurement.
{"formula": "Ca8IrSn2", "space_group": "C2/m", "property": "Bader charges", "method": {"name": "r²SCAN, with Bader's analysis of the density", "program": "our DFT code", "known_error": "In our tests on over 100 crystals, our DFT code's and VASP's mean charges of an element differed by 0.01 e in the median, and by about 0.3 e at most, in perchlorates, where our DFT code's match a calculation with all the electrons."}, "notes": ["Sites are numbered by element in the order of the structure's list, and are given only where an element's atoms differ by 0.05 e or more.", "A Bader charge is not an oxidation state: in a salt it's usually smaller, and in an alloy it also counts how the atoms share the space.", "Our own script averages the atoms' charges, and gives any maximum of the density on a bond between two like atoms of a non-metal or metalloid to those atoms.", "Electrons between the atoms, as in an electride, count as an atom's unless the density has a maximum there.", "The values leave out spin–orbit coupling."], "values": {"mean_charges_e": {"Ca": 1.21, "Ir": -4.18, "Sn": -2.73}, "charges_of_unlike_sites_e": {"Ca1": 1.15, "Ca2": 1.23, "Ca3": 1.24, "Ca4": 1.2}, "mean_basin_volumes_Å3": {"Ca": 18.0, "Ir": 67.7, "Sn": 62.0}}, "structure": {"cell": {"a": 18.746, "b": 5.304, "c": 7.148, "beta": 109.24}, "sites": [["Ca", "4i", 0.0954, 0, 0.4124], ["Ca", "4i", 0.1448, 0, 0.9377], ["Ca", "4i", 0.2953, 0, 0.7239], ["Ca", "4i", 0.4806, 0, 0.2027], ["Ir", "2a", 0, 0, 0], ["Sn", "4i", 0.317, 0, 0.2957]], "relaxed_in": "r²SCAN", "starting_structure": "a calculated one from the Alexandria database"}, "ground_state": {"method": "r²SCAN", "program": "our DFT code", "energy_above_hull_meV_per_atom": 53, "magnetic_order": "none"}, "run_times": {"this_property": ["Our DFT code, r²SCAN single point with Bader charges (11 atoms, 315 k-points): 18 s on 16 vCPUs (AMD EPYC)."]}}